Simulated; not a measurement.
{"title": "On bare β-Ga₂O₃(010), one Ga atom takes 1 OCH₃", "sort": "removal by an acid", "process": "A model of a step in thermal atomic layer etching. Materials and reagents are varied systematically, so this pair needn't be a known or workable etch.", "surface": "bare β-Ga₂O₃(010). The reacting atom is one of the top Ga atoms, chosen for its low coordination. It starts with 3 O as neighbours.", "notation": "Each energy is that of its equation's right side less the left, so it's negative where energy is released. What isn't in square brackets is a gas.", "series": [{"series": "On oxides, a metal atom takes 1 OCH₃", "what_changes": "the surface", "here": "bare β-Ga₂O₃(010)"}, {"series": "On bare β-Ga₂O₃(010), one Ga atom takes 1 of an anionic ligand", "what_changes": "the ligand", "here": "OCH₃"}, {"series": "On bare β-Ga₂O₃(010), one Ga atom takes one OCH₃ after another", "what_changes": "their number", "here": 1}], "method": {"slab": "The slab was cut from the bulk crystal, with 6 planes, of which the lowest 2 are held. Its back is bare and relaxed. For this record DFT relaxed all but the 40 held atoms of the slab's 120 (Ga₄₈O₇₂), in a periodic cell of 11.59 by 12.21 Å at 104° (1.37 nm²) that is 27.5 Å high.", "dft": "Plane-wave PAW DFT in our DFT code, with a cutoff of 570 eV (around which the plane waves fade out), the Γ point alone, Gaussian smearing of 0.02 eV and a dipole correction. Each gas is one molecule in a box, at the same cutoff. Structures were converged on r²SCAN+rVV10's own forces, to 0.03 eV/Å unless a doubt says otherwise, by our optimiser, in which a learned potential only chooses the next point. Each energy is then a single point with a search for lower electronic states, magnetic ones included. The values in HSE06-D3(BJ), rev-vdW-DF2, RPBE and ωB97M-V are such single points on r²SCAN+rVV10's structures, and not those methods' own minima or saddles. RPBE has no dispersion term, so can put a state that dispersion binds, as it does a large adsorbed molecule, far too high.", "search": "Each changed surface was searched with the potential PET-MAD-S 1.6, learned from r²SCAN without spin, with D3(BJ) added, in 432 relaxations from random starts, short hot dynamics, ligands placed anew, hops of anions and hops of protons. Only forms in which every ligand is whole and bonded to the reacting atom, and no other metal atom has moved by over 1.6 Å, were counted. Those counts include a deeper search, from new starts and with more moves of anions, for the surface with 1 OCH₃ on its Ga atom and 1 H on its O atoms. More starts were then made from these states' forms and their relatives' (with other ligands, or more or fewer, on this slab or a like one), and most were first relaxed and ranked with a second learned potential. Such a start led DFT to the given form of [the surface with 1 OCH₃ on its Ga atom and 1 H on its O atoms]. This record's counts and times leave out that ranking, and the starts that weren't kept. Molecules' shapes and spins were searched with the learned potential OrbMol-v2. DFT relaxed the lowest one or few of each, and its own lowest is given. A lower form may exist."}, "known_errors": ["This sort missed our check against whether acetylacetone etches oxide powders continuously, a little or not at all, which tests only an order. Over 9 cases, the energy of an atom's whole removal from one flat face in r²SCAN+rVV10 put 7 of 20 like pairs (35%) in the measured order, where the mark was 75% and chance gives 50%. So these energies alone don't tell which oxides an acid etches. No other acid was tested. Split afterwards, 4 of 6 pairs of one valence were right, but only 3 of the other 14. The likely reason is that these energies lack the entropy of the gas that is used up, and so favour a metal that takes more ligands.", "A search with twice the effort and another seed led DFT to a form of one of the changed surfaces over 0.1 eV lower in 11 of 46 repeated cases (by up to 1.33 eV). Those repeats were made without any deeper search. On halides, slabs with 1.5 to 2.1 times the atoms changed 12 cases' energies by 0.076 eV on average (2.1% of their mean size), and by at most 0.22. VASP, on the same structures and where it found the same total moments, changed 26 cases' energies by 0.035 eV on average (1.3% of their mean size), and by at most 0.18. A finer k-mesh changed 24 cases' energies by 0.007 eV on average (0.2% of their mean size), and by at most 0.08.", "With two or more ligands on the atom, one search alone can miss a far lower form. ", "Molecules and crystals passed our check of the changes between like cases, against measured or tabulated enthalpies, which include the vibrations that these energies lack. r²SCAN+rVV10's mean errors, with their shares of the enthalpies' mean size, were 0.17 eV (5%) for 19 sublimations of halides, 0.10 eV (9%) for 13 gaseous dimers and adducts, 0.31 eV (33%) for 9 gas reactions that each exchange two to four F for Cl (half of it from InF₃ alone) and 0.33 eV (35%) for 4 reactions that form gaseous acetylacetonates. In the first two groups its values mostly lie above the enthalpies. On r²SCAN+rVV10's structures the four shares were 4, 8, 50 and 52% in HSE06-D3(BJ); 11, 10, 39 and 46% in rev-vdW-DF2; 43, 42, 41 and 53% in RPBE; 4, 5, 35 and 24% in ωB97M-V.", "Energies are electronic ones, extrapolated to no smearing, with no zero-point, thermal or entropy terms and no spin–orbit coupling. They hold for this slab and coverage, and the slab's size wasn't varied for this case.", "These are differences between minima. No barrier was calculated, nor any decomposition of the ligands, and each gas is the one written molecule, though some would condense or form larger ones."], "values": [{"quantity": "energy to take up the last ligand from its acid", "definition": "[the starting surface] + CH₃OH → [the surface with 1 OCH₃ on its Ga atom and 1 H on its O atoms]", "eV": {"r²SCAN+rVV10": -2.98, "HSE06-D3(BJ)": -3.02, "rev-vdW-DF2": -2.71, "RPBE": -2.36, "ωB97M-V": -2.94}, "agreement": "The 4 methods with dispersion agree on the sign, and span 0.31 eV, or 10% of r²SCAN+rVV10's value. RPBE, without dispersion, has the same sign as r²SCAN+rVV10."}], "notes": ["With 1 OCH₃, 1 of the surface's own O has changed site. That state's energy includes this, on which the methods can differ much."], "states": {"about": "All of these are r²SCAN+rVV10's, unless a key names another method. An atom's number is its place in the cell, and a bonded neighbour is any atom within about 1.3 times the sum of the covalent radii. A slab's gap and edges are those of the whole thin slab at its k-points, surface states and underside included, so they aren't the material's own. The dipole is the whole cell's, and is positive where its positive end is on top. Numbers differ from state to state. Positions are those of the reacting atom, its ligands and their bonded neighbours, or of the atoms around a vacancy, with the vacuum along +z.", "each": [{"state": "the starting surface", "formula": "Ga₄₈O₇₂", "bonded_neighbours_Å": {"Ga104": "O111 1.73, O116 1.79, O98 1.83"}, "bonds_that_tie_it_to_the_surface_Å": {"Ga104": [1.73, 1.79, 1.83]}, "bader_charges_e": {"Ga104": 1.85}, "gap_eV": {"r²SCAN+rVV10": 1.92, "HSE06-D3(BJ)": 3.11}, "band_edges_from_the_vacuum_eV": {"r²SCAN+rVV10": {"highest_filled": -6.41, "lowest_empty": -4.48}, "HSE06-D3(BJ)": {"highest_filled": -7.19, "lowest_empty": -4.08}}, "dipole_e_Å": 0.0, "positions_Å": "O98 4.44 11.78 12.22; Ga104 4.29 10.41 13.43; O111 2.68 9.92 13.80; O116 5.84 9.57 13.76"}, {"state": "the surface with 1 OCH₃ on its Ga atom and 1 H on its O atoms", "formula": "Ga₄₈CH₄O₇₃", "other_starts_relaxed_by_dft_lie_higher_by_eV": [0.1, 0.1, 0.19, 0.33], "bonded_neighbours_Å": {"Ga104": "O111 1.78, O116 1.88, O98 1.88, O122 1.90", "H121": "O117 1.04"}, "bonds_that_tie_it_to_the_surface_Å": {"Ga104": [1.78, 1.88, 1.88]}, "ligands'_bonds_to_metal_atoms_Å": ["OCH₃: O122–Ga102 1.95, O122–Ga104 1.90"], "rise_from_its_starting_place_Å": 0.36, "bader_charges_e": {"Ga104": 1.94, "O122": -1.2, "sum over the ligands": -0.61}, "gap_eV": {"r²SCAN+rVV10": 1.94, "HSE06-D3(BJ)": 3.13}, "band_edges_from_the_vacuum_eV": {"r²SCAN+rVV10": {"highest_filled": -6.28, "lowest_empty": -4.34}, "HSE06-D3(BJ)": {"highest_filled": -7.09, "lowest_empty": -3.96}}, "dipole_e_Å": 0.1, "positions_Å": "O98 4.47 11.86 12.24; Ga102 6.99 13.00 13.74; Ga104 4.74 10.84 13.79; O111 3.17 10.03 13.94; O116 6.13 9.58 13.65; O117 0.18 6.06 13.72; H121 1.19 5.95 13.94; O122 5.86 11.90 14.90; C123 5.27 12.57 16.05; H124 6.06 13.06 16.61; H125 4.53 13.29 15.72; H126 4.81 11.81 16.68"}, {"state": "CH₃OH", "formula": "CH₄O", "bonded_neighbours_Å": {"H1": "O2 0.96"}, "bader_charges_e": {"H1": 0.56, "O2": -1.11}}]}, "run_times": ["r²SCAN+rVV10 relaxation in our DFT code, with the learned potential PET-MAD choosing the steps, 6 runs (120 to 126 atoms): 46 to 147 s each on 16 vCPUs (AMD EPYC, AMD EPYC 9755, Intel Xeon).", "r²SCAN+rVV10 single point in our DFT code, with a search for lower electronic states, 6 runs (120 to 126 atoms): 66 to 174 s each on 16 vCPUs (AMD EPYC, AMD EPYC 9755, Intel Xeon).", "search for low forms with the learned potential PET-MAD and D3(BJ), 4 runs (122 to 126 atoms): 1,245 to 3,178 s each on 16 vCPUs (AMD EPYC).", "search for low forms with the learned potential PET-MAD and D3(BJ) (120 atoms): 2,287 s on 32 vCPUs (AMD EPYC).", "rev-vdW-DF2 single point in our DFT code, with a search for lower electronic states, 2 runs (120 to 126 atoms): 42 to 119 s each on 16 vCPUs (AMD EPYC, AMD EPYC 9755).", "RPBE single point in our DFT code, with a search for lower electronic states, 2 runs (120 to 126 atoms): 30 to 71 s each on 16 vCPUs (AMD EPYC, AMD EPYC 9755).", "HSE06-D3(BJ) single point in our DFT code, with a search for lower electronic states (120 atoms): 12 s on one H200.", "ωB97M-V single point in our DFT code, with a search for lower electronic states (120 atoms): 27 s on one H200.", "HSE06-D3(BJ) single point in our DFT code, with a search for lower electronic states (126 atoms): 19 s on one H100.", "ωB97M-V single point in our DFT code, with a search for lower electronic states (126 atoms): 34 s on one H100.", "search for a molecule's low forms with the learned potential OrbMol-v2 (6 atoms): 9 s on 8 vCPUs (Intel Xeon).", "r²SCAN+rVV10 relaxation of a molecule in our DFT code, with the learned potential OrbMol-v2 choosing the steps (6 atoms): 14 s on 16 vCPUs (AMD EPYC).", "r²SCAN+rVV10 single point of a molecule in our DFT code, with a search for lower electronic states (6 atoms): 38 s on 8 vCPUs (AMD EPYC).", "rev-vdW-DF2 single point of a molecule in our DFT code, with a search for lower electronic states (6 atoms): 20 s on 8 vCPUs (AMD EPYC).", "RPBE single point of a molecule in our DFT code, with a search for lower electronic states (6 atoms): 15 s on 8 vCPUs (AMD EPYC).", "HSE06-D3(BJ) single point of a molecule in our DFT code, with a search for lower electronic states (6 atoms): 24 s on 8 vCPUs (AMD EPYC).", "ωB97M-V single point of a molecule in our DFT code, with a search for lower electronic states (6 atoms): 80 s on 8 vCPUs (AMD EPYC)."]}